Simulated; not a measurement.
{"material": "β-AlGaO₃/β-Al₀.₅In₀.₂₅Ga₁.₂₅O₃ on β-AlGaO₃(010)", "family": "junctions of β-Ga₂O₃'s alloys", "design": {"substrate": "beta-AlGaO3", "face": "010", "first": "beta-AlGaO3", "second": "beta-Al0.5In0.25Ga1.25O3"}, "junction": "β-AlGaO₃/β-Al₀.₅In₀.₂₅Ga₁.₂₅O₃ on β-AlGaO₃(010)", "structure": "β-gallia", "substrate": "β-AlGaO₃", "face": "(010)", "method": {"program": "dft", "version": "0.2.0 for most permittivities and relaxations of superlattices", "settings": "PAW at 520 eV. Each layer is relaxed in r²SCAN as a strained bulk crystal. Its band edges are those of a dielectric-dependent hybrid, which is PBE0 with its share of exact exchange set once to the inverse of the layer's electronic permittivity in r²SCAN. r²SCAN adds the shifts from a finer k-mesh and from spin–orbit coupling. The potentials at the atoms of an r²SCAN superlattice line up the two layers, whose middles are held while the interfaces relax, and the barriers are the mean of its two interfaces'."}, "check_against_measurements": {"summary": "The barrier for electrons was compared with 10 measured junctions of β-(Al,Ga)₂O₃ on β-Ga₂O₃ (Bhuiyan et al., 2020, 2021 and 2023; Wakabayashi et al., 2018), each a valence offset from photoemission plus measured gaps, with up to 52% Al, which was rounded to eighths. Its mean error was 0.07 eV in a value and 0.12 eV in a change between two junctions, but nine of the ten come from one laboratory and are uncertain by 0.15 to 0.2 eV, and four are on (100), which isn't offered here since its calculated value depends by up to 0.2 eV on where the alloy's cell is cut. The barrier for holes, on which the type of alignment rests, failed its check, and the face's effect, alloys with In or more Al, other substrates and the gaps are unchecked.", "properties": {"barrier for electrons": {"bar": "met", "least_change_taken_as_resolved": "0.2 eV"}}, "failed": {"barrier for holes": "an error in a change of 0.133 eV, against a bar of 0.06 and 0.125 for predicting no change"}}, "warnings": "An alloy is one small ordered cell, the interfaces are undoped, and the atoms don't vibrate. Whether a layer could be grown, or would relax its strain, separate or take another structure, is untested.", "definitions": "The barrier for electrons is the second layer's conduction edge less the first's, and that for holes is the first's valence edge less the second's. Of the four methods, the last is the result, and the only one that the check against measurements speaks of. The substrate only sets the lattice in the plane. Strain is positive under tension, against a lattice that in an alloy is interpolated linearly between calculated ones.", "barriers_from_the_first_layer_into_the_second_eV": {"r²SCAN": {"electrons": -0.881, "holes": 0.009}, "HSE06": {"electrons": -0.883, "holes": -0.036}, "dielectric-dependent hybrid": {"electrons": -0.971, "holes": -0.185}, "that hybrid with spin–orbit coupling": {"electrons": -0.971, "holes": -0.185}}, "calculated_alignment": "straddling (type I)", "layers": [{"material": "β-AlGaO₃", "is_an_ordered_model_of_an_alloy": true, "strains_along_the_cell_vectors_in_the_plane_percent": [0.0, 0.0], "principal_strains_in_the_plane_percent": [-0.0, 0.0], "strain_along_the_growth_percent": -0.76, "mean_bonds_A": {"Al–O": 1.927, "Ga–O in tetrahedra": 1.84}, "electronic_permittivity_r2scan": 3.34, "share_of_exact_exchange": 0.3, "orbitals_of_the_edges_r2scan": {"valence": {"O 2p": 0.981, "Ga 4p": 0.007}, "conduction": {"O 2s": 0.31, "O 2p": 0.059, "Al 3s": 0.195, "Ga 4s": 0.426, "Ga 4p": 0.009}}, "gap_eV": {"r²SCAN": 3.986, "HSE06": 5.139, "dielectric-dependent hybrid": 6.405, "that hybrid with spin–orbit coupling": 6.405}, "structure_before_relaxing_A": {"symbols": ["O", "O", "O", "O", "O", "O", "O", "O", "O", "O", "O", "O", "Al", "Al", "Al", "Al", "Ga", "Ga", "Ga", "Ga"], "cell": [[5.714, 0.0, 0.0], [-2.896094, 11.677226, 0.0], [0.0, 0.0, 2.974]], "positions": [[0.150684, 1.926742, 0.0], [2.715958, 2.02016, 0.0], [0.032035, 5.791904, 0.0], [2.78587, 5.885322, 0.0], [0.101948, 9.657066, 0.0], [2.667221, 9.750483, 0.0], [4.233918, 0.046709, 1.487], [1.549995, 3.818453, 1.487], [4.115268, 3.911871, 1.487], [-1.297363, 7.765355, 1.487], [1.267911, 7.858773, 1.487], [-1.416012, 11.630517, 1.487], [2.935132, 3.970257, 0.0], [-0.117226, 7.706969, 0.0], [1.330821, 1.868356, 1.487], [1.487085, 9.80887, 1.487], [4.281982, 1.05095, 0.0], [-1.464076, 10.626275, 0.0], [-0.016029, 4.787663, 1.487], [2.833934, 6.889563, 1.487]]}, "structure_after_relaxing_A": {"symbols": ["O", "O", "O", "O", "O", "O", "O", "O", "O", "O", "O", "O", "Al", "Al", "Al", "Al", "Ga", "Ga", "Ga", "Ga"], "cell": [[5.714, 0.0, 0.0], [-2.896094, 11.677226, 0.0], [0.0, 0.0, 2.9515]], "positions": [[0.190541, 1.925384, -0.0], [2.701539, 2.04599, 0.0], [0.028913, 5.857295, -0.0], [2.788993, 5.81993, 0.0], [0.116366, 9.631236, -0.0], [2.627364, 9.751842, -0.0], [4.23704, -0.018682, 1.47575], [1.564414, 3.792623, 1.47575], [4.075411, 3.913229, 1.47575], [-1.257506, 7.763997, 1.47575], [1.253492, 7.884603, 1.47575], [-1.419134, 11.695908, 1.47575], [2.910021, 3.966906, -0.0], [-0.092116, 7.71032, 0.0], [1.355932, 1.871707, 1.47575], [1.461974, 9.805519, 1.47575], [4.291152, 1.06268, 0.0], [-1.473246, 10.614546, -0.0], [-0.025199, 4.775933, 1.47575], [2.843104, 6.901293, 1.47575]]}}, {"material": "β-Al₀.₅In₀.₂₅Ga₁.₂₅O₃", "is_an_ordered_model_of_an_alloy": true, "strains_along_the_cell_vectors_in_the_plane_percent": [-1.72, -2.38], "principal_strains_in_the_plane_percent": [-2.75, -1.57], "strain_along_the_growth_percent": 1.16, "mean_bonds_A": {"In–O": 2.115, "Ga–O": 1.981, "Al–O": 1.943, "Ga–O in tetrahedra": 1.832}, "electronic_permittivity_r2scan": 3.57, "share_of_exact_exchange": 0.28, "orbitals_of_the_edges_r2scan": {"valence": {"O 2p": 0.983, "Ga 3d": 0.01}, "conduction": {"O 2s": 0.301, "O 2p": 0.069, "In 5s": 0.126, "Ga 4s": 0.417, "Ga 4p": 0.006, "Al 3s": 0.075}}, "gap_eV": {"r²SCAN": 3.114, "HSE06": 4.22, "dielectric-dependent hybrid": 5.249, "that hybrid with spin–orbit coupling": 5.25}, "structure_before_relaxing_A": {"symbols": ["O", "O", "O", "O", "O", "O", "O", "O", "O", "O", "O", "O", "In", "Ga", "Al", "Al", "Ga", "Ga", "Ga", "Ga"], "cell": [[5.714, 0.0, 0.0], [-2.896094, 11.677226, 0.0], [0.0, 0.0, 3.094323]], "positions": [[0.150684, 1.926742, 0.0], [2.715958, 2.02016, 0.0], [0.032035, 5.791904, 0.0], [2.78587, 5.885322, 0.0], [0.101948, 9.657066, 0.0], [2.667221, 9.750483, 0.0], [4.233918, 0.046709, 1.547161], [1.549995, 3.818453, 1.547161], [4.115268, 3.911871, 1.547161], [-1.297363, 7.765355, 1.547161], [1.267911, 7.858773, 1.547161], [-1.416012, 11.630517, 1.547161], [2.935132, 3.970257, 0.0], [-0.117226, 7.706969, 0.0], [1.330821, 1.868356, 1.547161], [1.487085, 9.80887, 1.547161], [4.281982, 1.05095, 0.0], [-1.464076, 10.626275, 0.0], [-0.016029, 4.787663, 1.547161], [2.833934, 6.889563, 1.547161]]}, "structure_after_relaxing_A": {"symbols": ["O", "O", "O", "O", "O", "O", "O", "O", "O", "O", "O", "O", "In", "Ga", "Al", "Al", "Ga", "Ga", "Ga", "Ga"], "cell": [[5.714, 0.0, 0.0], [-2.896094, 11.677226, 0.0], [0.0, 0.0, 3.089493]], "positions": [[0.160976, 1.792707, 0.0], [2.621219, 1.834486, 0.0], [0.074771, 5.85721, 0.0], [2.823904, 6.06038, 0.0], [0.139525, 9.725105, 0.0], [2.612135, 9.749109, 0.0], [4.239843, -0.030909, 1.544746], [1.449818, 3.686493, 1.544746], [4.290207, 3.820161, 1.544746], [-1.253845, 7.87103, 1.544746], [1.266199, 7.969293, 1.544746], [-1.474346, 11.605262, 1.544746], [2.932448, 3.961838, 0.0], [-0.088106, 7.782135, 0.0], [1.262219, 1.753137, 1.544746], [1.474633, 9.843598, 1.544746], [4.252898, 0.962521, 0.0], [-1.492463, 10.61816, 0.0], [0.034999, 4.857632, 1.544746], [2.852026, 7.052909, 1.544746]]}}], "superlattice": {"thicknesses_A": {"β-Al₀.₅In₀.₂₅Ga₁.₂₅O₃": 10.8, "β-AlGaO₃": 10.3}, "atoms_held": [2, 5, 9, 12, 16, 19, 22, 25, 29, 32, 36, 39, 44, 47, 50, 53, 58, 61, 64, 67, 71, 74, 78, 81, 85, 88, 93, 96, 100, 103, 107, 110, 113, 116, 121, 124, 127, 130, 135, 138], "structure_before_relaxing_A": {"symbols": ["O", "O", "O", "O", "O", "O", "O", "O", "O", "O", "O", "O", "O", "O", "O", "O", "O", "O", "O", "O", "O", "O", "O", "O", "O", "O", "O", "O", "O", "O", "O", "O", "O", "O", "O", "O", "O", "O", "O", "O", "O", "O", "In", "In", "In", "In", "Ga", "Ga", "Ga", "Al", "Al", "Al", "Al", "Al", "Al", "Al", "Ga", "Ga", "Ga", "Ga", "Ga", "Ga", "Ga", "Ga", "Ga", "Ga", "Ga", "Ga", "Ga", "Ga", "O", "O", "O", "O", "O", "O", "O", "O", "O", "O", "O", "O", "O", "O", "O", "O", "O", "O", "O", "O", "O", "O", "O", "O", "O", "O", "O", "O", "O", "O", "O", "O", "O", "O", "O", "O", "O", "O", "O", "O", "O", "O", "Al", "Al", "Al", "Al", "Al", "Al", "Al", "Al", "Al", "Al", "Al", "Al", "Al", "Al", "Ga", "Ga", "Ga", "Ga", "Ga", "Ga", "Ga", "Ga", "Ga", "Ga", "Ga", "Ga", "Ga", "Ga"], "cell": [[5.714, 0.0, 0.0], [-2.896094, 11.677226, 0.0], [0.0, 0.0, 21.143476]], "positions": [[0.160976, 1.792707, 0.0], [0.160976, 1.792707, 3.089493], [0.160976, 1.792707, 6.178986], [0.160976, 1.792707, 9.268479], [2.621219, 1.834486, 3.089493], [2.621219, 1.834486, 6.178986], [2.621219, 1.834486, 9.268479], [0.074771, 5.85721, 0.0], [0.074771, 5.85721, 3.089493], [0.074771, 5.85721, 6.178986], [0.074771, 5.85721, 9.268479], [2.823904, 6.06038, 3.089493], [2.823904, 6.06038, 6.178986], [2.823904, 6.06038, 9.268479], [0.139525, 9.725105, 0.0], [0.139525, 9.725105, 3.089493], [0.139525, 9.725105, 6.178986], [0.139525, 9.725105, 9.268479], [2.612135, 9.749109, 3.089493], [2.612135, 9.749109, 6.178986], [2.612135, 9.749109, 9.268479], [1.343749, 11.646317, 1.544746], [1.343749, 11.646317, 4.634239], [1.343749, 11.646317, 7.723732], [1.449818, 3.686493, 1.544746], [1.449818, 3.686493, 4.634239], [1.449818, 3.686493, 7.723732], [1.449818, 3.686493, 10.813225], [4.290207, 3.820161, 1.544746], [4.290207, 3.820161, 4.634239], [4.290207, 3.820161, 7.723732], [-1.253845, 7.87103, 1.544746], [-1.253845, 7.87103, 4.634239], [-1.253845, 7.87103, 7.723732], [-1.253845, 7.87103, 10.813225], [1.266199, 7.969293, 1.544746], [1.266199, 7.969293, 4.634239], [1.266199, 7.969293, 7.723732], [-1.474346, 11.605262, 1.544746], [-1.474346, 11.605262, 4.634239], [-1.474346, 11.605262, 7.723732], [-1.474346, 11.605262, 10.813225], [2.932448, 3.961838, 0.0], [2.932448, 3.961838, 3.089493], [2.932448, 3.961838, 6.178986], [2.932448, 3.961838, 9.268479], [-0.088106, 7.782135, 3.089493], [-0.088106, 7.782135, 6.178986], [-0.088106, 7.782135, 9.268479], [1.262219, 1.753137, 1.544746], [1.262219, 1.753137, 4.634239], [1.262219, 1.753137, 7.723732], [1.474633, 9.843598, 1.544746], [1.474633, 9.843598, 4.634239], [1.474633, 9.843598, 7.723732], [1.474633, 9.843598, 10.813225], [4.252898, 0.962521, 0.0], [4.252898, 0.962521, 3.089493], [4.252898, 0.962521, 6.178986], [4.252898, 0.962521, 9.268479], [-1.492463, 10.61816, 3.089493], [-1.492463, 10.61816, 6.178986], [-1.492463, 10.61816, 9.268479], [0.034999, 4.857632, 1.544746], [0.034999, 4.857632, 4.634239], [0.034999, 4.857632, 7.723732], [2.852026, 7.052909, 1.544746], [2.852026, 7.052909, 4.634239], [2.852026, 7.052909, 7.723732], [2.852026, 7.052909, 10.813225], [0.190541, 1.925384, 12.288976], [0.190541, 1.925384, 15.240475], [0.190541, 1.925384, 18.191975], [2.701539, 2.04599, 12.288976], [2.701539, 2.04599, 15.240475], [2.701539, 2.04599, 18.191975], [2.701539, 2.04599, 0.0], [0.028913, 5.857295, 12.288976], [0.028913, 5.857295, 15.240475], [0.028913, 5.857295, 18.191975], [2.788993, 5.81993, 12.288976], [2.788993, 5.81993, 15.240475], [2.788993, 5.81993, 18.191975], [2.788993, 5.81993, 0.0], [0.116366, 9.631236, 12.288976], [0.116366, 9.631236, 15.240475], [0.116366, 9.631236, 18.191975], [2.627364, 9.751842, 12.288976], [2.627364, 9.751842, 15.240475], [2.627364, 9.751842, 18.191975], [2.627364, 9.751842, 0.0], [1.340946, 11.658544, 10.813226], [1.340946, 11.658544, 13.764725], [1.340946, 11.658544, 16.716226], [1.340946, 11.658544, 19.667726], [1.564414, 3.792623, 13.764725], [1.564414, 3.792623, 16.716226], [1.564414, 3.792623, 19.667726], [4.075411, 3.913229, 10.813226], [4.075411, 3.913229, 13.764725], [4.075411, 3.913229, 16.716226], [4.075411, 3.913229, 19.667726], [-1.257506, 7.763997, 13.764725], [-1.257506, 7.763997, 16.716226], [-1.257506, 7.763997, 19.667726], [1.253492, 7.884603, 10.813226], [1.253492, 7.884603, 13.764725], [1.253492, 7.884603, 16.716226], [1.253492, 7.884603, 19.667726], [1.47696, 0.018682, 13.764725], [1.47696, 0.018682, 16.716226], [1.47696, 0.018682, 19.667726], [2.910021, 3.966906, 12.288976], [2.910021, 3.966906, 15.240475], [2.910021, 3.966906, 18.191975], [-0.092116, 7.71032, 12.288976], [-0.092116, 7.71032, 15.240475], [-0.092116, 7.71032, 18.191975], [-0.092116, 7.71032, 0.0], [1.355932, 1.871707, 10.813226], [1.355932, 1.871707, 13.764725], [1.355932, 1.871707, 16.716226], [1.355932, 1.871707, 19.667726], [1.461974, 9.805519, 13.764725], [1.461974, 9.805519, 16.716226], [1.461974, 9.805519, 19.667726], [4.291152, 1.06268, 12.288976], [4.291152, 1.06268, 15.240475], [4.291152, 1.06268, 18.191975], [-1.473246, 10.614546, 12.288976], [-1.473246, 10.614546, 15.240475], [-1.473246, 10.614546, 18.191975], [-1.473246, 10.614546, 0.0], [-0.025199, 4.775933, 10.813226], [-0.025199, 4.775933, 13.764725], [-0.025199, 4.775933, 16.716226], [-0.025199, 4.775933, 19.667726], [2.843104, 6.901293, 13.764725], [2.843104, 6.901293, 16.716226], [2.843104, 6.901293, 19.667726]]}, "structure_after_relaxing_A": {"symbols": ["O", "O", "O", "O", "O", "O", "O", "O", "O", "O", "O", "O", "O", "O", "O", "O", "O", "O", "O", "O", "O", "O", "O", "O", "O", "O", "O", "O", "O", "O", "O", "O", "O", "O", "O", "O", "O", "O", "O", "O", "O", "O", "In", "In", "In", "In", "Ga", "Ga", "Ga", "Al", "Al", "Al", "Al", "Al", "Al", "Al", "Ga", "Ga", "Ga", "Ga", "Ga", "Ga", "Ga", "Ga", "Ga", "Ga", "Ga", "Ga", "Ga", "Ga", "O", "O", "O", "O", "O", "O", "O", "O", "O", "O", "O", "O", "O", "O", "O", "O", "O", "O", "O", "O", "O", "O", "O", "O", "O", "O", "O", "O", "O", "O", "O", "O", "O", "O", "O", "O", "O", "O", "O", "O", "O", "O", "Al", "Al", "Al", "Al", "Al", "Al", "Al", "Al", "Al", "Al", "Al", "Al", "Al", "Al", "Ga", "Ga", "Ga", "Ga", "Ga", "Ga", "Ga", "Ga", "Ga", "Ga", "Ga", "Ga", "Ga", "Ga"], "cell": [[5.714, 0.0, 0.0], [-2.896094, 11.677226, 0.0], [0.0, 0.0, 21.143476]], "positions": [[0.161889, 1.857234, 0.038945], [0.158944, 1.802343, 3.102435], [0.160976, 1.792707, 6.178986], [0.163013, 1.852072, 9.2629], [2.620676, 1.845469, 3.102154], [2.621219, 1.834486, 6.178986], [2.635386, 1.861573, 9.261604], [0.038603, 5.879208, 0.024218], [0.07912, 5.861333, 3.099741], [0.074771, 5.85721, 6.178986], [0.035392, 5.809251, 9.277204], [2.834821, 6.07349, 3.094689], [2.823904, 6.06038, 6.178986], [2.803811, 6.055515, 9.229468], [0.121272, 9.661787, 0.02838], [0.136736, 9.71983, 3.090363], [0.139525, 9.725105, 6.178986], [0.132353, 9.700313, 9.273962], [2.614862, 9.728973, 3.094145], [2.612135, 9.749109, 6.178986], [2.615048, 9.745004, 9.24921], [1.338267, 11.639809, 1.57369], [1.343749, 11.646317, 4.634239], [1.342479, 11.643266, 7.721371], [1.466049, 3.704244, 1.551011], [1.449818, 3.686493, 4.634239], [1.467969, 3.693207, 7.73566], [1.516918, 3.742059, 10.909976], [4.309428, 3.814951, 1.546125], [4.290207, 3.820161, 4.634239], [4.286508, 3.809195, 7.738622], [-1.221268, 7.854959, 1.503049], [-1.253845, 7.87103, 4.634239], [-1.252672, 7.871155, 7.726983], [-1.261502, 7.809909, 10.846398], [1.245484, 7.953392, 1.517527], [1.266199, 7.969293, 4.634239], [1.256465, 7.963946, 7.723439], [-1.474132, 11.622313, 1.568263], [-1.474346, 11.605262, 4.634239], [-1.4742, 11.619227, 7.719655], [-1.4464, 11.648419, 10.770033], [2.966993, 3.981379, -0.013446], [2.940095, 3.978559, 3.084381], [2.932448, 3.961838, 6.178986], [2.961723, 3.981042, 9.317173], [-0.094735, 7.776143, 3.081495], [-0.088106, 7.782135, 6.178986], [-0.107352, 7.742584, 9.286784], [1.275011, 1.779615, 1.574273], [1.262219, 1.753137, 4.634239], [1.2733, 1.774348, 7.714672], [1.458269, 9.829865, 1.565557], [1.474633, 9.843598, 4.634239], [1.469425, 9.834006, 7.719107], [1.465016, 9.821275, 10.771872], [4.271616, 0.983079, 0.056501], [4.250949, 0.976446, 3.103379], [4.252898, 0.962521, 6.178986], [4.269715, 0.979029, 9.247062], [-1.496771, 10.615098, 3.097147], [-1.492463, 10.61816, 6.178986], [-1.489151, 10.618346, 9.251583], [0.048434, 4.869357, 1.552743], [0.034999, 4.857632, 4.634239], [0.038902, 4.843249, 7.716877], [2.862023, 7.086515, 1.565842], [2.852026, 7.052909, 4.634239], [2.848955, 7.063133, 7.710193], [2.841621, 6.970631, 10.811201], [0.194087, 1.862829, 12.278821], [0.190541, 1.925384, 15.240475], [0.192677, 1.871936, 18.186559], [2.696097, 2.018695, 12.291504], [2.701539, 2.04599, 15.240475], [2.694166, 2.025657, 18.189837], [2.636053, 1.864247, 0.046153], [0.050895, 5.896195, 12.295342], [0.028913, 5.857295, 15.240475], [0.056389, 5.901342, 18.166923], [2.788323, 5.825566, 12.254666], [2.788993, 5.81993, 15.240475], [2.795067, 5.842094, 18.222068], [2.796394, 6.044324, 0.076148], [0.117678, 9.646712, 12.291229], [0.116366, 9.631236, 15.240475], [0.117637, 9.642292, 18.182668], [2.618783, 9.753067, 12.268486], [2.627364, 9.751842, 15.240475], [2.624177, 9.736759, 18.202389], [2.612325, 9.748461, 0.054591], [1.340934, 11.64903, 10.776501], [1.342223, 11.658665, 13.761754], [1.340946, 11.658544, 16.716226], [1.337616, 11.645066, 19.679749], [1.559365, 3.789927, 13.767881], [1.564414, 3.792623, 16.716226], [1.514602, 3.754897, 19.552646], [4.179358, 3.873561, 11.000397], [4.075955, 3.924047, 13.79296], [4.075411, 3.913229, 16.716226], [4.195139, 3.883256, 19.467351], [-1.260998, 7.76504, 13.768244], [-1.257506, 7.763997, 16.716226], [-1.228243, 7.801916, 19.672298], [1.256898, 7.923468, 10.828968], [1.257799, 7.889828, 13.76598], [1.253492, 7.884603, 16.716226], [1.246832, 7.917192, 19.678709], [1.47782, 0.002666, 13.757115], [1.47696, 0.018682, 16.716226], [1.450417, -0.027255, 19.687875], [2.903541, 3.945844, 12.343661], [2.910021, 3.966906, 15.240475], [2.904079, 3.95968, 18.141817], [-0.081468, 7.743118, 12.305271], [-0.092116, 7.71032, 15.240475], [-0.084006, 7.739819, 18.180663], [-0.071098, 7.759324, 0.014312], [1.313318, 1.809446, 10.77539], [1.350883, 1.848697, 13.755644], [1.355932, 1.871707, 16.716226], [1.315296, 1.813777, 19.679711], [1.463178, 9.814211, 13.760301], [1.461974, 9.805519, 16.716226], [1.458466, 9.818522, 19.689089], [4.280024, 1.04213, 12.266532], [4.291152, 1.06268, 15.240475], [4.279495, 1.05314, 18.200985], [-1.480042, 10.606691, 12.271611], [-1.473246, 10.614546, 15.240475], [-1.480784, 10.609527, 18.190234], [-1.484193, 10.604047, 0.048778], [0.008844, 4.809336, 10.832219], [-0.026623, 4.786891, 13.758277], [-0.025199, 4.775933, 16.716226], [0.014877, 4.836861, 19.639842], [2.842392, 6.895253, 13.753726], [2.843104, 6.901293, 16.716226], [2.857407, 6.992147, 19.660747]]}}, "run_times": ["r²SCAN relaxation of a strained layer in the DFT code, 2 runs (20 atoms): 23 to 39 s each on 16 vCPUs (AMD EPYC).", "r²SCAN bands and permittivity of a strained layer in the DFT code, 2 runs (20 atoms): 100 to 113 s each on 16 vCPUs (AMD EPYC, Intel Xeon).", "r²SCAN, HSE06, dielectric-dependent hybrid and spin–orbit levels of a strained layer in the DFT code, 2 runs (20 atoms): 43 to 102 s each on 16 vCPUs (AMD EPYC).", "r²SCAN relaxation of the superlattice (140 atoms): 106 s on 16 vCPUs (AMD EPYC)."]}